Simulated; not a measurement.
{"formula": "RbLiZn3O4", "space_group": "Cm", "property": "Bader charges", "method": {"name": "r²SCAN, with Bader's analysis of the density", "program": "our DFT code", "known_error": "In our tests on over 100 crystals, our DFT code's and VASP's mean charges of an element differed by 0.01 e in the median, and by about 0.3 e at most, in perchlorates, where our DFT code's match a calculation with all the electrons."}, "notes": ["Sites are numbered by element in the order of the structure's list, and are given only where an element's atoms differ by 0.05 e or more.", "A Bader charge is not an oxidation state: in a salt it's usually smaller, and in an alloy it also counts how the atoms share the space.", "Our own script averages the atoms' charges, and gives any maximum of the density on a bond between two like atoms of a non-metal or metalloid to those atoms.", "The remaining notes are on the crystal's structure and ground state.", "The gap of an oxide of Zn, Cd, In or tetravalent Sn in r²SCAN is often half the real one."], "structure": {"cell": {"a": 11.563, "b": 3.375, "c": 8.158, "beta": 134.51}, "sites": [["Rb", "2a", 0, 0, 0], ["Li", "2a", 0.1829, 0, 0.8057], ["Zn", "2a", 0.3829, 0, 0.5567], ["Zn", "2a", 0.6364, 0, 0.4643], ["Zn", "2a", 0.8072, 0, 0.1599], ["O", "2a", 0.238, 0, 0.6252], ["O", "2a", 0.4084, 0, 0.1867], ["O", "2a", 0.6108, 0, 0.8232], ["O", "2a", 0.7809, 0, 0.3742]], "relaxed_in": "r²SCAN", "starting_structure": "a calculated one, made by putting other elements into a structure from the Materials Project or the Crystallography Open Database and relaxing it with the learned potential PET-OMat"}, "values": {"mean_charges_e": {"Rb": 0.81, "Li": 0.89, "Zn": 1.24, "O": -1.36}, "charges_of_unlike_sites_e": {"O1": -1.35, "O2": -1.33, "O3": -1.43, "O4": -1.31}, "mean_basin_volumes_Å3": {"Rb": 20.9, "Li": 3.1, "Zn": 10.8, "O": 14.3}}, "ground_state": {"method": "r²SCAN", "program": "our DFT code", "energy_above_hull_meV_per_atom": 6, "magnetic_order": "none"}, "run_times": {"this_property": ["Our DFT code, r²SCAN single point with Bader charges (9 atoms, 375 k-points): 50 s on 4 vCPUs (Intel Xeon)."]}}